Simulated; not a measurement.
{"formula": "ScIrGaAl4", "space_group": "P4/mmm", "property": "electric field gradients and quadrupole couplings", "method": {"name": "r²SCAN", "program": "dft", "known_error": "These runs use's own PAW data, which differ from the ground state's."}, "notes": ["The gradients are for atoms at rest. Vzz is the tensor's principal value of largest size. A coupling is the size of eQVzz/h, for the isotope's tabulated quadrupole moment Q (Stone, IAEA, INDC(NDS)-0833, 2021).", "Spin–orbit coupling is left out, which can move the gradients at and beside Ir. In our tests it moved some heavy elements' by next to nothing, and Bi's in Bi₂Se₃ by over half."], "caution": "Some of these results are doubtful; see the notes after them.", "values": {"sites": {"Sc": {"Vzz_1e21_V_per_m2": -1.02, "asymmetry": 0.0, "isotope": "45Sc", "quadrupole_coupling_size_MHz": 5.43, "highest_NQR_line_MHz": 1.16}, "Ir": {"Vzz_1e21_V_per_m2": 8.84, "asymmetry": 0.0, "Vzz_axis": "along c", "isotope": "191Ir", "quadrupole_coupling_size_MHz": 174, "highest_NQR_line_MHz": 87.2}, "Ga": {"Vzz_1e21_V_per_m2": 2.33, "asymmetry": 0.0, "isotope": "69Ga", "quadrupole_coupling_size_MHz": 9.62, "highest_NQR_line_MHz": 4.81}, "Al": {"Vzz_1e21_V_per_m2": 4.73, "asymmetry": 0.71, "isotope": "27Al", "quadrupole_coupling_size_MHz": 16.8, "highest_NQR_line_MHz": 4.66}}}, "structure": {"cell": {"a": 4.207, "c": 6.68}, "sites": [["Sc", "1a", 0, 0, 0], ["Ir", "1b", 0, 0, 0.5], ["Ga", "1c", 0.5, 0.5, 0], ["Al", "4i", 0, 0.5, 0.2976]], "relaxed_in": "r²SCAN", "starting_structure": "a calculated one from the Open Quantum Materials Database"}, "ground_state": {"method": "r²SCAN", "program": "dft", "energy_above_hull_meV_per_atom": 2, "magnetic_order": "none"}, "notes_on_the_results": {"notes": ["By Löwdin's projections in the DFT code, Ir's d orbitals hold 8.24 electrons, and dxy + dx²−y² − (dxz + dyz)/2 − dz² is 0.00, with z along the axis of Vzz. These counts move charge from anions to cations, so they compare only between sites with like neighbours, and to about 0.03 electron. A positive imbalance makes Vzz more positive, but uneven p orbitals, which aren't counted, often outweigh it.", "The gradient at Ir is less sure than the known error says.", "At Sc, Ga and Al, a coarser mesh of k-points may change the gradient by up to a quarter, or by 0.04 × 10²¹ V/m² where it is small."]}, "run_times": {"this_property": ["r²SCAN single point with electric field gradients (7 atoms, 3,388 k-points): 17 s on 4 vCPUs (Intel Xeon).", "r²SCAN single point with electric field gradients on a coarser k-mesh as a check (7 atoms, 1,536 k-points): 13 s on 4 vCPUs (Intel Xeon).", "r²SCAN single point (7 atoms, 720 k-points): 14 s on 4 vCPUs (AMD EPYC).", "Together these used 2.9 vCPU-minutes."]}}